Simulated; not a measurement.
{"material": "AlN with Zn on 16.7% of the cation sites and Hf on 16.7% of the cation sites, as a (0001) film at +2% biaxial strain", "wanted": "its permittivity, stiffness and piezoelectric constants", "series": ["AlN with 8 X on cation sites and 8 Hf on cation sites, in a cell of 48 formula units, as a film at +2% strain: the element X changes", "AlN with 8 Zn on cation sites and 8 X on cation sites, in a cell of 48 formula units, as a film at +2% strain: the element X changes", "AlN with n Zn on cation sites and n Hf on cation sites, in a cell of 48 formula units, as a film at +2% strain: the number n changes", "AlN with 8 Zn on cation sites and 8 Hf on cation sites, in a cell of 48 formula units, as a film: the strain changes"], "method": "Plane-wave PAW DFT in our DFT code, at 0 K, in a neutral periodic cell of 48 formula units, Al32Zn8Hf8N48, with a smooth cutoff centred at 570 eV (510 in HSE06). Structures were searched with the learned potential PET-MAD, and relaxed on the forces of r²SCAN+rVV10. The cations are in one fixed quasi-random arrangement. The film is a bulk cell with no surfaces, whose plane is held at this strain from the same composition's stress-free wurtzite phase (positive is tensile). Its height is free. Values in r²SCAN, PBEsol and LDA are each relaxed again in that functional, on its own lattice. Gaps are between the last filled and the first empty level on four k-points that include Γ, after a search for lower electronic states, and HSE06's are on the r²SCAN+rVV10 structures. Optical permittivities and Born charges are by perturbation theory, on k-points that our DFT code refines. The ions' harmonic response, the stiffness and the Berry phases are by finite differences on the k-point (¼, ¼, ¼).", "definitions": "Permittivities are relative and at fixed strain, stiffnesses are at fixed field, and piezoelectric constants are the proper ones. All are those of one domain, with no part from moving walls, hopping defects or a change of phase. Axis 3 is c, from a cation to the anion that it bonds along c, and the tensors are averaged about it. d33f = e33/C33 and e31f = e31 − e33·C13/C33 are a clamped film's, kt² = e33²/(e33² + ε₀·ε33·C33), and the sound speed is the longitudinal one at open circuit. Stiffnesses are the slopes of the stress in the strained state, and C13 is that of σ3. The effective polar frequency is that at which one vibration with all the Born charges' strength would give the ions' part of the permittivity. The shifts are means along axis 3, for a field or a strain along it, and linearity is tested only there. Coordinations are Hoppe's effective ones.", "known_errors": ["Mean errors of r²SCAN+rVV10 against measurements at room temperature, with marks that were set beforehand: undoped wurtzites' stiffness, 5% on 15 values (mark 10%); undoped wurtzites' piezoelectric constants, 17% on 6 values (mark 20%); undoped wurtzites' static permittivity, 8% on 5 values (mark 15%); AlScN's stiffness, 5% on 14 values (mark 10%) and 8% on 6 changes with doping (mark 50%); AlScN's piezoelectric constants e, 10% on 11 values (mark 20%) and 22% on 2 changes with doping (mark 50%); AlScN's piezoelectric constants d, 13% on 7 values (mark 30%); d33 in wurtzite alloys other than AlScN, 57% on 4 values (mark 30%), which misses; their gain in d33, 37% on 6 changes with doping (mark 50%); AlN alloys' coupling, 36% on 7 values (mark 30%) and 65% on 2 changes with doping (mark 50%), which misses; AlN alloys' sound speed, 6% on 5 values (mark 7%) and 20% on 3 changes with doping (mark 50%); AlN alloys' static permittivity, 19% on 8 values (mark 20%); wurtzites' optical permittivity, 12% on 11 values (mark 10%) and 37% on 5 changes with doping (mark 50%), which misses.", "For AlN and its alloys alone, the sizes were off by these amounts: static permittivity −35 to +15% (9 values); constants e −13 to +24% (14 values); constants d −22 to +28% (9 values); coupling −4 to +94% (7 values); stiffness −16 to +14% (19 values); optical permittivity −6 to −3% (3 values).", "Most alloys' measured values are films' or resonators', and laboratories differ by up to about half, so that error may not all be the method's. Strained films, GaN's piezoelectric constants and hosts other than AlN, GaN and ZnO weren't checked against measurements.", "Against denser k-meshes, in three alloys, the semilocal permittivities, stiffnesses and e33 moved by 0.2% at most, and the shears' e by under 2%.", "In 8 polar cells VASP, along our DFT code's patterns of shifts, differed on average by 12.6% in the ions' part of ε33, 1.2% in e33 and 0.3% in C33.", "In 12 nitride alloys, the standard deviation between two or three quasi-random arrangements was 0 to 8% in e33, 1 to 12% in d33f and 0 to 5% in ε33."], "phases": {"wurtzite": {"static_permittivity_33": {"r²SCAN+rVV10": 14.09, "r²SCAN": 14.1, "PBEsol": 15.33, "LDA": 15.0}, "static_permittivity_11": {"r²SCAN+rVV10": 9.84, "r²SCAN": 9.9, "PBEsol": 10.44, "LDA": 10.18}, "optical_permittivity_33": {"r²SCAN+rVV10": 5.32, "r²SCAN": 5.29, "PBEsol": 5.87, "LDA": 5.78}, "optical_permittivity_11": {"r²SCAN+rVV10": 5.09, "r²SCAN": 5.06, "PBEsol": 5.57, "LDA": 5.5}, "e33_C_per_m2": {"r²SCAN+rVV10": 2.72, "r²SCAN": 2.63, "PBEsol": 2.89, "LDA": 3.0}, "e31_C_per_m2": {"r²SCAN+rVV10": -0.55, "r²SCAN": -0.5, "PBEsol": -0.58, "LDA": -0.63}, "e15_C_per_m2": {"r²SCAN+rVV10": -0.17, "r²SCAN": -0.15, "PBEsol": -0.19, "LDA": -0.21}, "d33f_pm_per_V": {"r²SCAN+rVV10": 12.43, "r²SCAN": 11.95, "PBEsol": 14.65, "LDA": 14.46}, "e31f_C_per_m2": {"r²SCAN+rVV10": -2.04, "r²SCAN": -1.9, "PBEsol": -2.32, "LDA": -2.46}, "thickness_coupling_kt2_percent": {"r²SCAN+rVV10": 21.3, "r²SCAN": 20.1, "PBEsol": 23.8, "LDA": 24.6}, "C33_GPa": {"r²SCAN+rVV10": 219, "r²SCAN": 220, "PBEsol": 197, "LDA": 208}, "C11_GPa": {"r²SCAN+rVV10": 299, "r²SCAN": 297, "PBEsol": 283, "LDA": 299}, "C12_GPa": {"r²SCAN+rVV10": 126, "r²SCAN": 122, "PBEsol": 124, "LDA": 133}, "C13_GPa": {"r²SCAN+rVV10": 120, "r²SCAN": 116, "PBEsol": 118, "LDA": 126}, "C44_GPa": {"r²SCAN+rVV10": 105, "r²SCAN": 105, "PBEsol": 97, "LDA": 101}, "sound_speed_along_c_km_per_s": {"r²SCAN+rVV10": 7.29, "r²SCAN": 7.27, "PBEsol": 7.04, "LDA": 7.17}, "gap_eV": {"r²SCAN+rVV10": 2.44, "r²SCAN": 2.48, "PBEsol": 2.05, "LDA": 1.98, "HSE06": 3.28}, "lattice_constants_A": {"r²SCAN+rVV10": [3.278, 4.954], "r²SCAN": [3.283, 4.969], "PBEsol": [3.283, 4.946], "LDA": [3.256, 4.898]}, "what_explains_them_in_r²SCAN+rVV10": {"c_over_a": 1.511, "mean_u": 0.3959, "least_and_most_buckling_of_a_column_A": [0.29, 0.62], "volume_per_cation_site_A3": 23.05, "density_g_per_cm3": 5.233, "by_element": {"Al": {"coordination": 3.9, "bond_A": 1.913, "bader_charge_e": 2.49, "born_charge_11_33_e": [2.64, 2.8], "shift_against_N_pm_per_MV_per_cm": 0.29, "shift_against_N_pm_per_percent_of_strain": 1.19}, "Zn": {"coordination": 3.9, "bond_A": 2.054, "bader_charge_e": 1.09, "born_charge_11_33_e": [1.88, 1.99], "shift_against_N_pm_per_MV_per_cm": 0.4, "shift_against_N_pm_per_percent_of_strain": 1.32}, "Hf": {"coordination": 4.0, "bond_A": 2.061, "bader_charge_e": 2.35, "born_charge_11_33_e": [3.6, 4.27], "shift_against_N_pm_per_MV_per_cm": 0.6, "shift_against_N_pm_per_percent_of_strain": 2.71}, "N": {"coordination": 3.8, "bond_A": 1.952, "bader_charge_e": -2.24, "born_charge_11_33_e": [-2.67, -2.91]}}, "mean_stress_in_the_plane_GPa": 6.4, "effective_polar_frequency_11_33_per_cm": [567, 452], "ions'_part_of_the_permittivity_33": {"linear": 8.77, "between fields of ±1 MV/cm": 8.77}, "with_the_ions_clamped": {"e33_C_per_m2": -0.46, "C33_GPa": 388}, "ions'_part_of_e33_C_per_m2": {"linear": 3.18, "between strains of ±0.5%": 3.19}}}}, "changes": {"from": "AlN with Zn on 16.7% of the cation sites and Hf on 16.7% of the cation sites, as a (0001) film at 0% biaxial strain", "the wurtzite phase's static permittivity along c": {"r²SCAN+rVV10": 1.18, "r²SCAN": 1.12, "PBEsol": 1.41, "LDA": 1.4, "methods_agree_on_the_sign": "yes"}, "the wurtzite phase's e33, in C/m²": {"r²SCAN+rVV10": 0.61, "r²SCAN": 0.6, "PBEsol": 0.67, "LDA": 0.68, "methods_agree_on_the_sign": "yes"}, "the wurtzite phase's d33 with its plane clamped, in pm/V": {"r²SCAN+rVV10": 4.48, "r²SCAN": 4.3, "PBEsol": 5.53, "LDA": 5.38, "methods_agree_on_the_sign": "yes"}, "the wurtzite phase's thickness coupling kt², in %": {"r²SCAN+rVV10": 8.5, "r²SCAN": 8.2, "PBEsol": 9.7, "LDA": 9.7, "methods_agree_on_the_sign": "yes"}, "the wurtzite phase's C33, in GPa": {"r²SCAN+rVV10": -47, "r²SCAN": -45, "PBEsol": -46, "LDA": -48, "methods_agree_on_the_sign": "yes"}}, "r²SCAN+rVV10_structure_of_the_wurtzite_phase": {"cell_A": [[9.834, 0.0, 0.0], [0.0, 11.355, 0.0], [0.0, 0.0, 9.908]], "fractional_positions": {"Al": "0.9931 0.0086 0.0008; 0.1644 0.2419 0.0030; 0.0017 0.1616 0.2524; 0.9932 0.0057 0.5033; 0.1618 0.2470 0.5045; 0.9983 0.1695 0.7511; 0.1692 0.4086 0.7487; 0.9987 0.6748 0.2571; 0.1627 0.9297 0.2516; 0.9957 0.4968 0.5153; 0.9863 0.6689 0.7478; 0.1637 0.9359 0.7530; 0.3305 0.1654 0.2545; 0.5041 0.4022 0.2508; 0.5044 0.2441 0.5102; 0.3370 0.4922 0.0054; 0.5057 0.7549 0.9920; 0.5019 0.9279 0.2575; 0.5111 0.7566 0.5074; 0.4994 0.9171 0.7501; 0.8319 0.2390 0.9969; 0.6658 0.1583 0.2549; 0.6686 0.9980 0.5010; 0.8323 0.2438 0.5059; 0.6714 0.1595 0.7467; 0.8258 0.4106 0.7496; 0.6594 0.4989 0.9924; 0.8350 0.9254 0.2556; 0.6707 0.4997 0.5104; 0.8302 0.7556 0.5034; 0.6700 0.6687 0.7560; 0.8330 0.9216 0.7522", "Zn": "0.1646 0.4046 0.2531; 0.3392 0.9990 0.0041; 0.3403 0.0079 0.5000; 0.3295 0.1593 0.7452; 0.5034 0.4145 0.7461; 0.3458 0.6639 0.7550; 0.6673 0.9924 0.0014; 0.8269 0.7642 0.9996", "Hf": "0.9998 0.4961 0.9839; 0.1608 0.7618 0.9743; 0.1685 0.7591 0.5121; 0.4994 0.2449 0.9811; 0.3338 0.6703 0.2248; 0.3350 0.4928 0.4921; 0.8365 0.4098 0.2482; 0.6723 0.6706 0.2377", "N": "0.9973 0.0034 0.1948; 0.1619 0.2373 0.1936; 0.9955 0.1676 0.4441; 0.1499 0.4141 0.4571; 0.9970 0.0072 0.6931; 0.1523 0.2529 0.6926; 0.9977 0.1721 0.9440; 0.1796 0.4091 0.9444; 0.9969 0.5157 0.1916; 0.1532 0.7609 0.1957; 0.9949 0.6621 0.4536; 0.1474 0.9221 0.4416; 0.9959 0.4986 0.7115; 0.1531 0.7588 0.7206; 0.9907 0.6664 0.9366; 0.1532 0.9345 0.9428; 0.3329 0.0005 0.2149; 0.5040 0.2427 0.1967; 0.3332 0.1873 0.4442; 0.5193 0.4092 0.4438; 0.3325 0.9851 0.6973; 0.5126 0.2421 0.6997; 0.3209 0.1683 0.9514; 0.4980 0.4246 0.9538; 0.3452 0.4896 0.2045; 0.5051 0.7667 0.1889; 0.3454 0.6744 0.4400; 0.5150 0.9106 0.4448; 0.3220 0.4966 0.6931; 0.5132 0.7507 0.6956; 0.3397 0.6607 0.9806; 0.4993 0.9068 0.9374; 0.6687 0.9996 0.2096; 0.8331 0.2366 0.1923; 0.6695 0.1652 0.4474; 0.8343 0.4153 0.4552; 0.6687 0.9981 0.6919; 0.8332 0.2496 0.6954; 0.6789 0.1641 0.9363; 0.8192 0.4071 0.9491; 0.6605 0.4906 0.1897; 0.8450 0.7611 0.2106; 0.6696 0.6639 0.4466; 0.8353 0.9180 0.4490; 0.6798 0.5078 0.6979; 0.8305 0.7533 0.6943; 0.6603 0.6610 0.9531; 0.8452 0.9252 0.9381"}}, "run_times": ["one phase's search with PET-MAD, and its r²SCAN+rVV10 relaxations in our DFT code (96 atoms): 194 s on 4 vCPUs (AMD EPYC).", "one phase's search with PET-MAD, and its r²SCAN+rVV10 relaxations in our DFT code (96 atoms): 160 s on 8 vCPUs (AMD EPYC).", "one phase's r²SCAN+rVV10 relaxations in our DFT code as a clamped film, with starts and steps from PET-MAD (96 atoms): 143 s on 8 vCPUs (AMD EPYC).", "r²SCAN+rVV10 relaxations and responses to fields and strains, for 1 phase, in our DFT code (96 atoms): 655 s on 16 vCPUs (AMD EPYC).", "the phases relaxed again in r²SCAN, in our DFT code, with steps from PET-MAD (96 atoms): 66 s on 8 vCPUs (AMD EPYC).", "r²SCAN relaxations and responses to fields and strains, for 1 phase, in our DFT code (96 atoms): 426 s on 16 vCPUs (AMD EPYC).", "the phases relaxed again in PBEsol, in our DFT code, with steps from PET-MAD (96 atoms): 54 s on 8 vCPUs (AMD EPYC).", "PBEsol relaxations and responses to fields and strains, for 1 phase, in our DFT code (96 atoms): 544 s on 16 vCPUs (Intel Xeon).", "the phases relaxed again in LDA, in our DFT code, with steps from PET-MAD (96 atoms): 152 s on 8 vCPUs (Intel Xeon).", "LDA relaxations and responses to fields and strains, for 1 phase, in our DFT code (96 atoms): 617 s on 16 vCPUs (Intel Xeon).", "HSE06 single points in our DFT code, with a search for lower electronic states (96 atoms): 449 s on 16 vCPUs (Intel Xeon)."]}